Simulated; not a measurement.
{"series": "H beside Si on the Ga site of GaN in a stack of SiO₂ on the polar faces of GaN, by its depth at interface 1, the Ga face, (0001), of GaN under SiO₂", "what_changes": "its depth, and with it the local bonds and strain, which differ from site to site", "about": "These values are gathered from the members' own records, and the series may have further members that aren't given here. A pair of members is compared in the methods that have both. The methods disagree on it if two put it in opposite orders, each by more than any stated margin, and it's otherwise too close to tell if one is within that margin. Signs are counted likewise. A percentage is null where the mean size is within the margin. Agreement between methods doesn't show that they're right.", "quantities": [{"quantity": "the binding energy against the free atoms or radicals, in eV, with the Fermi level at mid-gap in GaN"}, {"quantity": "the energy that passivation takes up, in eV, with atoms exchanged with their elements and the Fermi level at mid-gap in GaN"}, {"quantity": "the level +2/+1 with the passivant, in eV over the valence edge of GaN", "methods_and_checks": ["Plane-wave PAW DFT, with waves that fade out about a cutoff of 510 eV and end at 561, the one k-point (¼, ¼, ¼) and 0.01 eV of Gaussian smearing. The meta-GGA r²SCAN and the screened hybrid HSE06 each relaxed all the atoms, at a fixed lattice. The learned potential PET-MAD proposed the forms. Each defect is in its lowest held charge, and a group such as OH is whole unless a note says otherwise. A layer's band edges are calculated apart, in the same functional on a k-mesh, and lined up by the potential at its inner atoms. They are the bulk material's, and lack a thin layer's confinement, though a monolayer's are those of the lone sheet. A crystal's have r²SCAN's shift from spin–orbit coupling, which nothing else has, and a glass's lie in the tails of its bands. Against 10 measured activation energies of H₂'s reaction with dangling bonds and of the H's loss, with zero-point terms, HSE06 was 0.35 eV off on average (16% of their size). That missed our marks, but beat predicting no change between like cases. The others' mean misses were: HISS 0.36 eV (17%), r²SCAN 0.39 eV (18%). At the Si and Ge of a channel, its barriers counted from H₂ in the gas were on average 0.33 eV too low (21%), and its energies to free an H atom 0.48 eV too high (18%). Some of the measured barriers count from H₂ dissolved in the oxide, which could move that first error by 0.1 eV (6%) either way. Those are all in Si, SiGe, SiC or SiO₂, and no other material's, passivant's or step's energy was checked. r²SCAN's anharmonic X–H stretches were on average 2.6% from 12 measured ones, some of them on free surfaces. That failed our check, as it did no better between like cases than predicting no change. Against 10 measured levels of dangling bonds at Si and SiC under SiO₂, HSE06 was 0.58 eV off on average (28% of the gap). That failed our check, as it did no better between like cases than predicting no change. On Si its +1/0 levels were on average 0.31 eV too low (28%), and its 0/−1 levels 0.13 eV too high (12%). On SiC those of a C adatom over a second-layer C, which may not be the measured centre, were 2.01 eV too high (62%). On the hollow site, which was tried afterwards, its +1/0 level was 0.43 eV too low (13%), and its 0/−1 level 0.92 eV too high (28%). Against 46 measured levels of main-group defects in bulk crystals, placed in the middle of such stacks' channels, HSE06 gave a value for 43, and was 0.13 eV off on average (7% of the gap). That missed our marks, but beat predicting no change between like cases. Against 24 measured levels of transition metals placed likewise, HSE06 was 0.18 eV off on average (13% of the gap). That passed our check. Against 9 measured levels in insulators, which are less surely assigned, HSE06 gave a value for 7, and was 0.54 eV off on average (8% of the insulator's calculated gap), mostly too low. That missed our marks, but beat predicting no change between like cases. Against 36 measured valence offsets at insulators, HSE06 was 0.73 eV off on average (36% of their size), mostly too low. That missed our marks, but beat predicting no change between like cases. HSE06's isotropic hyperfine couplings were a median of 22% from 9 measured ones. That missed our marks, but beat predicting no change between like cases. For SiO₂ on the polar faces of GaN, the HSE06 barrier for holes from GaN into amorphous SiO₂, at its (0001) face, is 1.16 eV (53%) under the median of 4 laboratories' measurements, which span 1.4 eV. For SiO₂ on the polar faces of GaN, the HSE06 barrier for holes from GaN into amorphous SiO₂, at its (000-1) face, is 1.60 eV (60%) under the median of 2 laboratories' measurements, which span 1.1 eV. For SiO₂ on the polar faces of GaN, the HSE06 barrier for electrons from GaN into amorphous SiO₂, at its (0001) face, is 0.31 eV (11%) over one laboratory's measurement. For SiO₂ on the polar faces of GaN, the HSE06 barrier for electrons from GaN into amorphous SiO₂, at its (000-1) face, is 1.10 eV (52%) over one laboratory's measurement."], "members": [{"member": "at a depth of 0.7 Å (Ga147, which was bonded to three N and one O)", "note": "In HSE06 these two charges are never the lowest together. Bare: In HSE06 these atoms have left their sites in the clean stack, by up to 1.7 Å: in charge −1, O153 and O243. The energies and levels of such a charge include that rearrangement.", "HSE06": 3.49, "HISS": 3.99, "TASK": 3.05, "r²SCAN": 2.84}, {"member": "at a depth of 3.3 Å (Ga116, which was bonded to four N)", "HSE06": 2.31, "HISS": 2.73, "TASK": 1.84, "r²SCAN": 1.57}, {"member": "at a depth of 5.9 Å (Ga87, which was bonded to four N)", "note": "In HSE06 these two charges are never the lowest together. In HSE06's charge +1 the passivant is beyond a covalent bond's length from every atom of the stack. In HSE06's charge +2 and +1 the passivant isn't bonded to Si267, as it is in the rest. A level between the two sorts moves the passivant, which may have a barrier.", "HSE06": 3.58, "HISS": 4.06, "TASK": 3.34, "r²SCAN": 2.92}], "agreement": {"margin": 0.05, "HISS against HSE06": {"on_each_member's_sign": {"agree": 3, "disagree": 0}, "on_each_pair's_order": {"agree": 3, "disagree": 0}, "mean_difference": 0.467, "mean_absolute_difference_as_percent_of_the_mean_size": 14.9, "mean_absolute_difference_in_changes_between_members_as_percent_of_their_mean_size": 6.3}, "TASK against HSE06": {"on_each_member's_sign": {"agree": 3, "disagree": 0}, "on_each_pair's_order": {"agree": 3, "disagree": 0}, "mean_difference": -0.383, "mean_absolute_difference_as_percent_of_the_mean_size": 12.3, "mean_absolute_difference_in_changes_between_members_as_percent_of_their_mean_size": 18.1}, "r²SCAN against HSE06": {"on_each_member's_sign": {"agree": 3, "disagree": 0}, "on_each_pair's_order": {"agree": 3, "disagree": 0}, "mean_difference": -0.683, "mean_absolute_difference_as_percent_of_the_mean_size": 21.9, "mean_absolute_difference_in_changes_between_members_as_percent_of_their_mean_size": 7.1}}}, {"quantity": "the level +2/0 with the passivant, in eV over the valence edge of GaN", "methods_and_checks": ["Plane-wave PAW DFT, with waves that fade out about a cutoff of 510 eV and end at 561, the one k-point (¼, ¼, ¼) and 0.01 eV of Gaussian smearing. The meta-GGA r²SCAN and the screened hybrid HSE06 each relaxed all the atoms, at a fixed lattice. The learned potential PET-MAD proposed the forms. Each defect is in its lowest held charge, and a group such as OH is whole unless a note says otherwise. A layer's band edges are calculated apart, in the same functional on a k-mesh, and lined up by the potential at its inner atoms. They are the bulk material's, and lack a thin layer's confinement, though a monolayer's are those of the lone sheet. A crystal's have r²SCAN's shift from spin–orbit coupling, which nothing else has, and a glass's lie in the tails of its bands. Against 10 measured activation energies of H₂'s reaction with dangling bonds and of the H's loss, with zero-point terms, HSE06 was 0.35 eV off on average (16% of their size). That missed our marks, but beat predicting no change between like cases. The others' mean misses were: HISS 0.36 eV (17%), r²SCAN 0.39 eV (18%). At the Si and Ge of a channel, its barriers counted from H₂ in the gas were on average 0.33 eV too low (21%), and its energies to free an H atom 0.48 eV too high (18%). Some of the measured barriers count from H₂ dissolved in the oxide, which could move that first error by 0.1 eV (6%) either way. Those are all in Si, SiGe, SiC or SiO₂, and no other material's, passivant's or step's energy was checked. r²SCAN's anharmonic X–H stretches were on average 2.6% from 12 measured ones, some of them on free surfaces. That failed our check, as it did no better between like cases than predicting no change. Against 10 measured levels of dangling bonds at Si and SiC under SiO₂, HSE06 was 0.58 eV off on average (28% of the gap). That failed our check, as it did no better between like cases than predicting no change. On Si its +1/0 levels were on average 0.31 eV too low (28%), and its 0/−1 levels 0.13 eV too high (12%). On SiC those of a C adatom over a second-layer C, which may not be the measured centre, were 2.01 eV too high (62%). On the hollow site, which was tried afterwards, its +1/0 level was 0.43 eV too low (13%), and its 0/−1 level 0.92 eV too high (28%). Against 46 measured levels of main-group defects in bulk crystals, placed in the middle of such stacks' channels, HSE06 gave a value for 43, and was 0.13 eV off on average (7% of the gap). That missed our marks, but beat predicting no change between like cases. Against 24 measured levels of transition metals placed likewise, HSE06 was 0.18 eV off on average (13% of the gap). That passed our check. Against 9 measured levels in insulators, which are less surely assigned, HSE06 gave a value for 7, and was 0.54 eV off on average (8% of the insulator's calculated gap), mostly too low. That missed our marks, but beat predicting no change between like cases. Against 36 measured valence offsets at insulators, HSE06 was 0.73 eV off on average (36% of their size), mostly too low. That missed our marks, but beat predicting no change between like cases. HSE06's isotropic hyperfine couplings were a median of 22% from 9 measured ones. That missed our marks, but beat predicting no change between like cases. For SiO₂ on the polar faces of GaN, the HSE06 barrier for holes from GaN into amorphous SiO₂, at its (0001) face, is 1.16 eV (53%) under the median of 4 laboratories' measurements, which span 1.4 eV. For SiO₂ on the polar faces of GaN, the HSE06 barrier for holes from GaN into amorphous SiO₂, at its (000-1) face, is 1.60 eV (60%) under the median of 2 laboratories' measurements, which span 1.1 eV. For SiO₂ on the polar faces of GaN, the HSE06 barrier for electrons from GaN into amorphous SiO₂, at its (0001) face, is 0.31 eV (11%) over one laboratory's measurement. For SiO₂ on the polar faces of GaN, the HSE06 barrier for electrons from GaN into amorphous SiO₂, at its (000-1) face, is 1.10 eV (52%) over one laboratory's measurement."], "members": [{"member": "at a depth of 0.7 Å (Ga147, which was bonded to three N and one O)", "note": "Bare: In HSE06 these atoms have left their sites in the clean stack, by up to 1.7 Å: in charge −1, O153 and O243. The energies and levels of such a charge include that rearrangement.", "HSE06": 2.3, "HISS": 2.76, "TASK": 1.79, "r²SCAN": 1.74}, {"member": "at a depth of 5.9 Å (Ga87, which was bonded to four N)", "note": "In HSE06's charge +1 the passivant is beyond a covalent bond's length from every atom of the stack. In HSE06's charge +2 and +1 the passivant isn't bonded to Si267, as it is in the rest. A level between the two sorts moves the passivant, which may have a barrier.", "HSE06": 2.46, "HISS": 2.88, "TASK": 2.05, "r²SCAN": 1.87}], "agreement": {"margin": 0.05, "HISS against HSE06": {"on_each_member's_sign": {"agree": 2, "disagree": 0}, "on_each_pair's_order": {"agree": 1, "disagree": 0}, "mean_difference": 0.44, "mean_absolute_difference_as_percent_of_the_mean_size": 18.5, "mean_absolute_difference_in_changes_between_members_as_percent_of_their_mean_size": 25.0}, "TASK against HSE06": {"on_each_member's_sign": {"agree": 2, "disagree": 0}, "on_each_pair's_order": {"agree": 1, "disagree": 0}, "mean_difference": -0.46, "mean_absolute_difference_as_percent_of_the_mean_size": 19.3, "mean_absolute_difference_in_changes_between_members_as_percent_of_their_mean_size": 62.5}, "r²SCAN against HSE06": {"on_each_member's_sign": {"agree": 2, "disagree": 0}, "on_each_pair's_order": {"agree": 1, "disagree": 0}, "mean_difference": -0.575, "mean_absolute_difference_as_percent_of_the_mean_size": 24.2, "mean_absolute_difference_in_changes_between_members_as_percent_of_their_mean_size": 18.8}}}, {"quantity": "the level +1/0 with the passivant, in eV over the valence edge of GaN", "methods_and_checks": ["Plane-wave PAW DFT, with waves that fade out about a cutoff of 510 eV and end at 561, the one k-point (¼, ¼, ¼) and 0.01 eV of Gaussian smearing. The meta-GGA r²SCAN and the screened hybrid HSE06 each relaxed all the atoms, at a fixed lattice. The learned potential PET-MAD proposed the forms. Each defect is in its lowest held charge, and a group such as OH is whole unless a note says otherwise. A layer's band edges are calculated apart, in the same functional on a k-mesh, and lined up by the potential at its inner atoms. They are the bulk material's, and lack a thin layer's confinement, though a monolayer's are those of the lone sheet. A crystal's have r²SCAN's shift from spin–orbit coupling, which nothing else has, and a glass's lie in the tails of its bands. Against 10 measured activation energies of H₂'s reaction with dangling bonds and of the H's loss, with zero-point terms, HSE06 was 0.35 eV off on average (16% of their size). That missed our marks, but beat predicting no change between like cases. The others' mean misses were: HISS 0.36 eV (17%), r²SCAN 0.39 eV (18%). At the Si and Ge of a channel, its barriers counted from H₂ in the gas were on average 0.33 eV too low (21%), and its energies to free an H atom 0.48 eV too high (18%). Some of the measured barriers count from H₂ dissolved in the oxide, which could move that first error by 0.1 eV (6%) either way. Those are all in Si, SiGe, SiC or SiO₂, and no other material's, passivant's or step's energy was checked. r²SCAN's anharmonic X–H stretches were on average 2.6% from 12 measured ones, some of them on free surfaces. That failed our check, as it did no better between like cases than predicting no change. Against 10 measured levels of dangling bonds at Si and SiC under SiO₂, HSE06 was 0.58 eV off on average (28% of the gap). That failed our check, as it did no better between like cases than predicting no change. On Si its +1/0 levels were on average 0.31 eV too low (28%), and its 0/−1 levels 0.13 eV too high (12%). On SiC those of a C adatom over a second-layer C, which may not be the measured centre, were 2.01 eV too high (62%). On the hollow site, which was tried afterwards, its +1/0 level was 0.43 eV too low (13%), and its 0/−1 level 0.92 eV too high (28%). Against 46 measured levels of main-group defects in bulk crystals, placed in the middle of such stacks' channels, HSE06 gave a value for 43, and was 0.13 eV off on average (7% of the gap). That missed our marks, but beat predicting no change between like cases. Against 24 measured levels of transition metals placed likewise, HSE06 was 0.18 eV off on average (13% of the gap). That passed our check. Against 9 measured levels in insulators, which are less surely assigned, HSE06 gave a value for 7, and was 0.54 eV off on average (8% of the insulator's calculated gap), mostly too low. That missed our marks, but beat predicting no change between like cases. Against 36 measured valence offsets at insulators, HSE06 was 0.73 eV off on average (36% of their size), mostly too low. That missed our marks, but beat predicting no change between like cases. HSE06's isotropic hyperfine couplings were a median of 22% from 9 measured ones. That missed our marks, but beat predicting no change between like cases. For SiO₂ on the polar faces of GaN, the HSE06 barrier for holes from GaN into amorphous SiO₂, at its (0001) face, is 1.16 eV (53%) under the median of 4 laboratories' measurements, which span 1.4 eV. For SiO₂ on the polar faces of GaN, the HSE06 barrier for holes from GaN into amorphous SiO₂, at its (000-1) face, is 1.60 eV (60%) under the median of 2 laboratories' measurements, which span 1.1 eV. For SiO₂ on the polar faces of GaN, the HSE06 barrier for electrons from GaN into amorphous SiO₂, at its (0001) face, is 0.31 eV (11%) over one laboratory's measurement. For SiO₂ on the polar faces of GaN, the HSE06 barrier for electrons from GaN into amorphous SiO₂, at its (000-1) face, is 1.10 eV (52%) over one laboratory's measurement."], "members": [{"member": "at a depth of 0.7 Å (Ga147, which was bonded to three N and one O)", "note": "In HSE06 these two charges are never the lowest together. Bare: In HSE06 these atoms have left their sites in the clean stack, by up to 1.7 Å: in charge −1, O153 and O243. The energies and levels of such a charge include that rearrangement.", "HSE06": 1.1, "HISS": 1.53, "TASK": 0.54, "r²SCAN": 0.63}, {"member": "at a depth of 3.3 Å (Ga116, which was bonded to four N)", "HSE06": 2.65, "HISS": 3.16, "TASK": 2.36, "r²SCAN": 2.09}, {"member": "at a depth of 5.9 Å (Ga87, which was bonded to four N)", "note": "In HSE06 these two charges are never the lowest together. In HSE06's charge +1 the passivant is beyond a covalent bond's length from every atom of the stack. In HSE06's charge +2 and +1 the passivant isn't bonded to Si267, as it is in the rest. A level between the two sorts moves the passivant, which may have a barrier.", "HSE06": 1.34, "HISS": 1.7, "TASK": 0.75, "r²SCAN": 0.82}], "agreement": {"margin": 0.05, "HISS against HSE06": {"on_each_member's_sign": {"agree": 3, "disagree": 0}, "on_each_pair's_order": {"agree": 3, "disagree": 0}, "mean_difference": 0.433, "mean_absolute_difference_as_percent_of_the_mean_size": 25.5, "mean_absolute_difference_in_changes_between_members_as_percent_of_their_mean_size": 9.7}, "TASK against HSE06": {"on_each_member's_sign": {"agree": 3, "disagree": 0}, "on_each_pair's_order": {"agree": 3, "disagree": 0}, "mean_difference": -0.48, "mean_absolute_difference_as_percent_of_the_mean_size": 28.3, "mean_absolute_difference_in_changes_between_members_as_percent_of_their_mean_size": 19.4}, "r²SCAN against HSE06": {"on_each_member's_sign": {"agree": 3, "disagree": 0}, "on_each_pair's_order": {"agree": 3, "disagree": 0}, "mean_difference": -0.517, "mean_absolute_difference_as_percent_of_the_mean_size": 30.5, "mean_absolute_difference_in_changes_between_members_as_percent_of_their_mean_size": 5.8}}}]}